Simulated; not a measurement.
{"step": "Ir(CH2CHCHCH2)(Cp)* → Ir(CH2CHCCH2)(Cp)* + H*", "covered_by": "NH*, 9 in the cell, or 5.6 a nm²", "abbreviations": {"Cp": "cyclopentadienyl, C5H5"}, "face": "Ir(111)", "about": "Part of a network of reactions for the thermal atomic layer deposition of Ir on itself. The slab was cut from the crystal at rev-vdW-DF2's lattice (a = 3.859 Å), and is 11.1 Å thick, with its lowest 67% of atoms held. In rev-vdW-DF2's tests of this slab with Cl, CO and an adatom, a finer k-mesh than the energies' moved an energy of adsorption by up to 0.02 eV (1.0%), a wider cell (where the site was the same) by 0.05 eV (2.3%), and more held layers by 0.06 eV (2.9%), where the percentages are of those energies' mean size.", "method": "Plane-wave PAW DFT in our DFT code. rev-vdW-DF2 made the structures and vibrations, from starts that learned potentials proposed, and r²SCAN+rVV10, optB88-vdW and RPBE are single points on those structures. optB88-vdW is close kin to rev-vdW-DF2, so their agreement shows little. RPBE has no dispersion, so it binds large fragments too weakly, to the slab and to each other. A star marks what is adsorbed. Energies are electronic, with no zero-point energy unless they say so. PET-MAD ran with D3 dispersion. The slab is Ir150, with its lowest 100 atoms held, in a cell of 1.61 nm² by 32.5 Å, with a dipole correction. Its k-mesh is 2×2 shifted for structures and 3×3 shifted for energies, which are extrapolated from a Gaussian smearing of 0.2 eV. Each energy had a search for lower electronic states. rev-vdW-DF2's also tested for a magnet, and the other methods have spin only where it found one. In a bond or a structure the slab's atoms are marked (s) and the layer's (l), and z is from the slab's highest atom under the layer alone. Atoms count as bonded within 1.22 times the sum of their covalent radii plus 0.1 Å, and hollows of different stacking aren't told apart. Wavenumbers are with the slab held still, so by the reduced mass the stretch of a bond to one of its atoms is too low, by up to about half where that atom is much the lighter. The layer is held still too, so the stretch of a heavy atom's bond to one of its light atoms can be several times too low. The layer's copies are spectators, and whatever the equation names is added to them. Every structure has that same count, which stay whole on the slab but are arranged anew, and its energy is taken against the layer alone, as its own search arranged it, which needn't be the lowest way. What is added can squeeze the spectators into the rest of a small cell, which can cost more than on a wide face at this coverage. Only a metal atom that is added, bare or in a complex, may bond to spectators, and not if one of its ligands is their like. Any other bond to one counts as another species, and so as another step. Whether such a layer would form, or last at a process's temperature, isn't tested here. Each reactant and product is at its lowest found, in a cell of its own with the whole layer. But Ir(CH2CHCHCH2)(Cp)* was sought by landing the free molecule, so a lower form may lie behind a barrier. A path may pass through such a form, and the values still count from the given one.", "the_layer_alone_in_rev-vdW-DF2": {"copies_by_their_bonds": {"N to 3 Ir": 9}}, "search": "The learned potential PET-MAD began 18 scans and 40 guesses with the bonds half made, tried tops in 64 further arrangements of the spectators, and refined the lowest. DFT tried 3 of its lowest paths, and a lower one may exist. Moves between sites, of the spectators too, are taken to be faster than the step.", "known_errors": ["Against 15 barriers of small molecules on Ru, Rh, Ir and NiAl, derived from measurements (three are those of functionals that match molecular beams, one of them RPBE), the mean absolute error was 0.41 eV (46% of the mean size) in rev-vdW-DF2, 0.50 (55%) in r²SCAN+rVV10, 0.35 (39%) in optB88-vdW and 0.16 (18%) in RPBE. On average rev-vdW-DF2 put the 7 from the gas 0.56 eV (77%) too low, the 5 splittings on the surface 0.29 eV (31%) too low and the 3 recombinations 0.28 eV (22%) too high. In rev-vdW-DF2, 29 differences between them of over 0.2 eV (0.87 on average) were 58% off, and 86% had the right sign. So rev-vdW-DF2 missed our pass mark (0.2 eV and 25%, with differences under 50% off and 85% right in sign). RPBE met it. Trends between faces are barely tested. No measured case had a halogen, a precursor or a large ligand, or was on Mo or a silicide.", "In all 26 whole reactions that were checked against tabulated enthalpies (of metal halides, carbonyls and RuO₄), all four methods put the way from the gaseous precursor to the film too far uphill, by a mean 1.6 to 1.9 eV a molecule (47% to 57% of the mean size). Their spread doesn't show this error, and how it's shared among the steps is unknown.", "That check is of clean faces. Among spectators only two values were checked, water's binding among O on Ru and CO's barrier to burning among O on Rh (with 0.44 of a layer, against the measured 0.5), and the mean absolute error was 0.18 eV (20% of the mean size) in rev-vdW-DF2, 0.33 (37%) in r²SCAN+rVV10, 0.18 (21%) in optB88-vdW and 0.27 (30%) in RPBE. These are too few for a pass.", "A lower arrangement may exist. A fragment that is no step's reactant has seldom had such a start.", "Of 161 random states and tops on covered faces, a search twice as long from another seed found one lower by over 0.1 eV for 29 (18%), by 1.12 eV at most, and only a higher one for 25. It found one for 1 of the 2 that had none.", "In 14 random cases with no spin in the narrower cells, VASP's r²SCAN+rVV10 gave the saddles' heights over their two ends within 0.008 eV of this program's on average (1.0% of their mean size), and 0.04 eV at worst."], "outcome": "The top is a saddle that was converged on DFT's forces, with a negative curvature along its mode. DFT relaxations from its two sides gave the structures before and after it. Those could stop at 0.05 eV/Å, so either may be a shelf and no true minimum.", "top_above_the_reactants_eV": {"covered": {"r²SCAN+rVV10": 0.97, "optB88-vdW": 1.22, "RPBE": 1.65}, "clean": {"rev-vdW-DF2": 0.28, "r²SCAN+rVV10": 0.29, "optB88-vdW": 0.33, "RPBE": 0.42}}, "top_above_the_free_molecule_eV": {"covered": {"r²SCAN+rVV10": -0.11, "optB88-vdW": 0.17, "RPBE": 1.8, "signs": "differ"}, "clean": {"rev-vdW-DF2": -0.74, "r²SCAN+rVV10": -1.04, "optB88-vdW": -0.74, "RPBE": 0.76}}, "rise_of_the_top_from_the_clean_face_eV": {"r²SCAN+rVV10": 0.93, "optB88-vdW": 0.91, "RPBE": 1.05, "signs": "agree"}, "rates": {"about": "By transition-state theory, at kT/h over the highest in free energy of the top and the two sides, with no tunnelling, diffusion or count of equivalent paths. Where two fragments meet, a constant is per site, and is to be multiplied by both coverages. The adsorbate's atoms vibrate harmonically on a rigid slab, with imaginary modes and those under 50 cm⁻¹ raised to that, which understates the entropy of what is loosely bound. They leave out the layer's own vibrations and the entropy of its arrangements. The products apart have no energy here, so no rise to them is counted.", "°C": [200, 300, 400], "forward": {"rev-vdW-DF2_zero_point_change_to_the_top_eV": -0.18, "rev-vdW-DF2_prefactor_over_the_top_at_300_°C_per_s": "1.1e+12", "log10_rate_constant_per_s": {"rev-vdW-DF2": [2.3, 4.0, 5.3], "r²SCAN+rVV10": [3.6, 5.1, 6.2], "optB88-vdW": [0.9, 2.9, 4.3], "RPBE": [-3.7, -0.9, 1.1], "range": [7.3, 6.0, 5.1], "range_without_RPBE": [2.7, 2.2, 1.9]}}, "from_the_gas": {"about": "Of an ideal gas that is trapped at every collision, and then either leaves or takes this step, on 15 sites a nm². It assumes a free way to where the path begins, which may be a ready hole in the layer, so the real chance may be orders of magnitude lower.", "collisions_per_site_and_s_at_10_Pa": [4600.0, 4200.0, 3800.0], "log10_chance_per_collision_if_the_way_in_is_free": {"rev-vdW-DF2": [-6.4, -6.1, -5.8], "r²SCAN+rVV10": [-3.0, -3.3, -3.4], "optB88-vdW": [-6.0, -5.8, -5.6], "RPBE": [-23.4, -20.1, -17.8], "range": [20.4, 16.8, 14.4], "range_without_RPBE": [3.4, 2.8, 2.4]}}}, "in_rev-vdW-DF2": {"apart": {"Ir(CH2CHCHCH2)(Cp)*": "it lies clear of the slab"}, "along_the_path": {"before": {"eV_against_the_top_on_the_structures_mesh": -0.47, "parting_C7–H8_Å": 1.1, "bonded": "no bond to the slab"}, "top": {"eV_against_the_top_on_the_structures_mesh": 0.0, "parting_C7–H8_Å": 1.41, "bonded": "C to 1 Ir; H to 1 Ir"}, "after": {"eV_against_the_top_on_the_structures_mesh": -0.58, "parting_C7–H8_Å": 2.65, "bonded": "C to 1 Ir; H to 1 Ir"}}, "at_the_top": {"bonds_to_the_slab_Å": {"C7–Ir(s)": [2.17], "H8–Ir(s)": [1.72]}, "own_bonds_Å": {"Ir1–C2": 2.13, "Ir1–C5": 2.12, "C2–C5": 1.44, "Ir1–C7": 2.2, "C5–C7": 1.45, "Ir1–C9": 2.13, "C7–C9": 1.46, "Ir1–C12": 2.28, "Ir1–C14": 2.27, "C12–C14": 1.43, "Ir1–C16": 2.23, "C14–C16": 1.44, "Ir1–C18": 2.21, "C16–C18": 1.43, "Ir1–C20": 2.23, "C12–C20": 1.43, "C18–C20": 1.44}, "bader_charge_e": -0.06, "bader_charges_e": {"Ir1": 0.53, "C2": -0.11, "C5": -0.11, "C7": -0.21, "C9": -0.12, "C12": -0.09, "C14": -0.12, "C16": -0.1, "C18": -0.1, "C20": -0.12}, "work_function_eV": {"the_layer_alone": 3.59, "with_it": 3.43}, "wavenumbers_cm-1": "445i 33 35 46 76 80 132 143 219 246 284 327 353 368 427 454 504 511 568 580 653 683 795 802 808 809 819 822 824 871 895 906 920 951 964 983 996 1016 1041 1045 1075 1098 1144 1240 1241 1331 1335 1338 1393 1403 1411 1450 1456 2961 2993 3048 3057 3068 3097 3105 3135 3141 3155", "to_the_nearest_spectators_Å": ["H15–H(l) 2.22", "H13–H(l) 2.28", "H10–H(l) 2.42"]}}, "notes": ["Ir(CH2CHCHCH2)(Cp)* is bound differently on the clean face (C to 1 Ir), so the two faces' values are of unlike states.", "In RPBE the reactant lies above the free molecule at this structure, so barriers and rates from that state mean little there."], "doubts": ["The barrier to getting through the layer from the gas has no estimate here, and may be what limits this step."], "run_times": ["a search for a fragment's layers with the learned potential PET-MAD (200 atoms): 5,851 s on 16 vCPUs (AMD EPYC).", "anneals by molecular dynamics, and relaxations with a learned potential, and not DFT (168 atoms): 184 s on one shared H100.", "relaxations with a learned potential, and not DFT (168 atoms): 2 s on one shared H100.", "rev-vdW-DF2 relaxation of a slab in our DFT code, 5 runs (168 atoms): 206 to 295 s each on 16 vCPUs (AMD EPYC).", "a run of our DFT code that needed more memory, 3 runs (168 to 189 atoms): 299 to 315 s each on 16 vCPUs (AMD EPYC).", "rev-vdW-DF2 single point on a slab in our DFT code, with a search for lower electronic states, 3 runs (168 to 189 atoms): 1,034 to 1,170 s each on 32 vCPUs (AMD EPYC, Intel Xeon).", "a search for a fragment's poses with the learned potential PET-MAD (171 atoms): 1,483 s on 16 vCPUs (Intel Xeon).", "a search for a step's saddles with the learned potential PET-MAD, 2 runs (171 to 189 atoms): 2,448 to 4,380 s each on 16 vCPUs (AMD EPYC, Intel Xeon).", "a search for a fragment's poses among spectators with the learned potential PET-MAD (189 atoms): 573 s on 16 vCPUs (Intel Xeon).", "rev-vdW-DF2 search for a saddle and its ends in our DFT code, with the learned potential PET-MAD choosing the steps (189 atoms): 5,320 s on 16 vCPUs (AMD EPYC).", "r²SCAN+rVV10 single point on a slab in our DFT code, with a search for lower electronic states, 2 runs (168 to 189 atoms): 865 to 1,702 s each on 16 vCPUs (AMD EPYC, Intel Xeon).", "optB88-vdW single point on a slab in our DFT code, with a search for lower electronic states, 2 runs (168 to 189 atoms): 313 to 890 s each on 16 vCPUs (AMD EPYC, Intel Xeon).", "RPBE single point on a slab in our DFT code, with a search for lower electronic states, 2 runs (168 to 189 atoms): 285 to 388 s each on 16 vCPUs (AMD EPYC).", "rev-vdW-DF2 single point on a slab in our DFT code, with a search for lower electronic states (168 atoms): 105 s on 16 vCPUs (AMD EPYC).", "rev-vdW-DF2 force constants of an adsorbate by finite differences in our DFT code, 4 runs (189 atoms): 1,829 to 4,345 s each on 16 vCPUs (AMD EPYC, Intel Xeon)."]}